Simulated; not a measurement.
{"formula": "Tb4Si2O7S3", "space_group": "I4_1/amd", "property": "refractive index and optical absorption", "method": {"name": "r²SCAN by independent particles, moved to HSE06's gap, without excitons, local fields, phonons or spin–orbit coupling", "program": "our DFT code", "known_error": "We have no test with 4f electrons held in the core, and in our tests on 54 other crystals with direct gaps over 1.2 eV, it missed the refractive index measured below the gap by 3% on average."}, "notes": ["The 4f electrons of Tb are held in the core, so every transition from or to them is missing, and the real crystal can absorb light below these onsets.", "The onsets share the error of HSE06's gap. In our tests on six semiconductors with 4f electrons in the core, HSE06's gap was narrower than the measured one, mostly an edge of absorption, by 0.35 eV on average and by up to 0.6.", "The remaining notes are on the crystal's structure and ground state.", "Tb is calculated as trivalent, with its 4f electrons held in the core, so their moment and levels are left out. Its PAW file is pslibrary's, regenerated with an added f projector that was set by agreement with VASP.", "Tb's filled 4f level can really lie above the anions' bands, and narrow the gap greatly.", "The gap in r²SCAN is usually too narrow, unless a real 4f level lies inside it."], "structure": {"origin_choice": 2, "cell": {"a": 11.689, "c": 13.694}, "sites": [["Tb", "16g", 0.1721, 0.4221, 0.875], ["Tb", "16h", 0, 0.0133, 0.3411], ["Si", "16h", 0, 0.1248, 0.0963], ["O", "8e", 0, 0.25, 0.148], ["O", "16h", 0, 0.0181, 0.1739], ["O", "32i", 0.1222, 0.1088, 0.0418], ["S", "4a", 0, 0.75, 0.125], ["S", "4b", 0, 0.25, 0.375], ["S", "16f", 0.3532, 0, 0]], "relaxed_in": "r²SCAN", "starting_structure": "a measured one from the Crystallography Open Database"}, "values": {"refractive_index_at_long_wavelengths": 2.16, "electronic_permittivity": 4.68, "refractive_index_at_589_nm": 2.23, "refractive_index_at_589_nm_by_polarisation": {"across c": 2.23, "along c": 2.24}, "birefringence_at_long_wavelengths": 0.003, "birefringence_at_589_nm": 0.005, "abbe_number": 23, "onset_of_direct_absorption_at_1_per_μm_eV": 3.93, "onset_above_band_gap_eV": 0.33, "onset_of_direct_absorption_at_10_per_μm_eV": 4.41, "direct_absorption_at_589_nm_per_μm": 0, "efficiency_of_an_ideal_solar_cell_0.5_μm_thick_by_direct_absorption_percent": 0.1}, "ground_state": {"method": "r²SCAN", "program": "our DFT code", "energy_above_hull_meV_per_atom": 0, "magnetic_order_without_4f_moments": "none"}, "notes_on_the_results": {"notes": ["Every transition is moved up by 0.55 eV, which makes the least direct gap 3.61 eV, as in HSE06. That is also its band gap.", "The transition across r²SCAN's least direct gap, at Γ, is forbidden or nearly so: its Kane energy 2|p|²/m is under 0.01 eV. The first transition at that point whose mean Kane energy is 1 eV or more lies 0.84 eV higher.", "Direct absorption that is under 1 per μm, but can still matter in a thick piece, begins at the least direct gap of 3.61 eV.", "Some polarisation reaches 1 per μm at 3.87 eV, and at 4.10 eV all of them do, a spread of 0.23 eV. By axis, it is first reached at 4.10 eV across c and 3.87 eV along c.", "Up to 11 eV, the mean ε₂, smoothed by 0.1 eV, has a peak of 6.2 at 6.5 eV."]}, "run_times": {"this_property": ["Our DFT code, HSE06 single point with band energies (64 atoms, 2×2×2 k-mesh, bands at 2 k-points): 5.5 min on 32 vCPUs (AMD EPYC).", "Our DFT code, r²SCAN single point with independent-particle optics (64 atoms, 16 k-points, 500 bands, k·p interpolation between the k-points): 5.4 min on 4 vCPUs (AMD EPYC).", "Our DFT code, r²SCAN single point with independent-particle optics (64 atoms, 16 k-points, 1 k-point for the optics, 181 empty bands): 36 s on 16 vCPUs (AMD EPYC).", "Together these used 3.5 vCPU-hours."]}}